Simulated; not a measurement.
{"formula": "In3GaSb4", "space_group": "I-42m", "property": "effective masses", "method": {"name": "r²SCAN+rVV10 without spin–orbit coupling or phonons, as the bare bands' conductivity masses, averaged over each edge's carriers at 300 K", "program": "The DFT code and BoltzTraP2 26.3.1"}, "notes": ["A carrier's mass is the harmonic mean over directions.", "The distance to the next band is the least at one k-point, among the states within 0.1 eV of the edge.", "A density-of-states mass gives the effective density of states at 300 K, and can lie under the conductivity mass where a band isn't parabolic.", "Spin–orbit coupling on its heavy atoms can change the masses markedly.", "Spin–orbit coupling splits a degenerate valence top, and can make the holes' density-of-states mass lighter.", "The remaining notes are on the crystal's structure and ground state.", "With spin–orbit coupling a gap in r²SCAN+rVV10 is usually too narrow, so it needn't be nearer the real one than the gap without."], "caution": "Some of these results are doubtful; see the notes after them.", "structure": {"cell": {"a": 6.419, "c": 12.813}, "sites": [["In", "2a", 0, 0, 0], ["In", "4d", 0, 0.5, 0.25], ["Ga", "2b", 0, 0, 0.5], ["Sb", "8i", 0.2384, 0.2384, 0.3794]], "relaxed_in": "r²SCAN+rVV10", "starting_structure": "a calculated one from the Alexandria database"}, "values": {"electron_mass_mₑ": 0.018, "electron_masses_by_direction_mₑ": {"in the ab plane": 0.018, "along c": 0.019}, "electron_density_of_states_mass_mₑ": 0.015, "effective_density_of_conduction_states_at_300_K_per_cm3": 4.7e+16, "conduction_bottom_at": "Γ", "distance_to_the_next_conduction_band_eV": 1.15, "hole_mass_mₑ": 0.32, "hole_masses_by_direction_mₑ": {"in the ab plane": 0.32, "along c": 0.32}, "hole_density_of_states_mass_mₑ": 0.89, "effective_density_of_valence_states_at_300_K_per_cm3": 2.1e+19, "valence_top_at": "Γ", "distance_to_the_next_valence_band_eV": 0.0}, "ground_state": {"method": "r²SCAN+rVV10", "program": "dft", "energy_above_hull_meV_per_atom": 5, "magnetic_order": "none"}, "notes_on_the_results": {"notes": ["Two bands meet at the valence top.", "Spin–orbit coupling may invert these bands, which would make these masses false.", "The remaining notes are on the crystal's structure and ground state.", "In r²SCAN+rVV10, a gap as narrow as this crystal's is often half the real one, or less."], "on_the_method": {"known_error": "Spin–orbit coupling takes much of this crystal's gap, so these masses can be far off, which our tests don't cover."}}, "run_times": {"this_property": ["r²SCAN+rVV10 single point with band energies (8 atoms, 5×5×5 k-mesh, bands at 27 k-points): 17 s on 4 vCPUs (AMD EPYC).", "r²SCAN+rVV10 single point with band energies, 5 runs (8 atoms, 5×5×5 k-mesh): from 13 s (bands at 255 k-points) to 18 s (bands at 242 k-points) on 16 vCPUs (AMD EPYC), summing to 76 s.", "BoltzTraP2, band interpolation and Boltzmann transport (8 atoms, 4 bands, 608 irreducible k-points): 10 s on 4 vCPUs (AMD EPYC).", "Together these used 22 vCPU-minutes."]}}